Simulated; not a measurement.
{"formula": "Ho2Au", "space_group": "Pnma", "property": "plasma frequency and Fermi velocity", "method": {"name": "r²SCAN", "program": "Our DFT code and BoltzTraP2 26.3.1", "known_error": "In our tests on 28 metals, its plasma frequencies missed the measured ones by 13% in the median and were mostly too high, most of all in the magnets Fe and FeSn, at 1.7 and 2.6 times the measured."}, "notes": ["BoltzTraP2 interpolated the bands from 810 irreducible k-points. The sums over the Fermi surface are at 300 K, without spin–orbit coupling. The plasma frequency is Drude's, unscreened. All electrons are taken to have one mean free path λ, which isn't calculated. Correlations that make electrons heavier are left out.", "The remaining notes are on the crystal's structure and ground state.", "Ho is calculated as trivalent, with its 4f electrons held in the core, so their moment and levels are left out. Its PAW file is pslibrary's, regenerated with an added f projector that was set by agreement with VASP.", "The ground state's values with spin–orbit coupling are our DFT code's without it, plus the changes that VASP finds in r²SCAN, since our DFT code can't add it with our PAW files that hold 4f electrons in the core."], "values": {"plasma_frequency_eV": 2.58, "rms_fermi_velocity_1e5_m_per_s": 2.81, "resistivity_times_mean_free_path_1e-16_ohm_m2": 22.6, "lowest_plasma_frequency_eV": 2.29, "highest_plasma_frequency_eV": 2.77, "resistivity_times_mean_free_path_along_best_axis_1e-16_ohm_m2": 18.9, "resistivity_times_mean_free_path_along_worst_axis_1e-16_ohm_m2": 28.5}, "structure": {"cell": {"a": 7.036, "b": 4.922, "c": 8.818}, "sites": [["Ho", "4c", 0.0114, 0.25, 0.175], ["Ho", "4c", 0.1482, 0.25, 0.583], ["Au", "4c", 0.2428, 0.25, 0.9037]], "relaxed_in": "r²SCAN", "starting_structure": "a measured one from the Crystallography Open Database"}, "ground_state": {"method": "r²SCAN", "program": "our DFT code", "energy_above_hull_meV_per_atom": 0, "magnetic_order_without_4f_moments": "none"}, "notes_on_the_results": {"notes": ["The plasma frequency is 2.77 eV along a, 2.67 along b and 2.29 along c, with a root mean square of 2.58. On their own k-mesh, these sums have 0.83 states per eV and atom at the Fermi level.", "The resistivity times λ is 18.9 × 10⁻¹⁶ Ω m² along a, 22.4 along b and 28.5 along c, with a harmonic mean of 22.6."]}, "run_times": {"this_property": ["Our DFT code, r²SCAN single point with band energies, 7 runs (12 atoms, 144 k-points): from 12 s (bands at 54 k-points) to 43 s (bands at 810 k-points) on 16 vCPUs (AMD EPYC), summing to 2.7 min.", "BoltzTraP2, band interpolation and Boltzmann transport, 4 runs (12 atoms, 8 bands): from 4 s (54 irreducible k-points) to 8 s (810 irreducible k-points) on 4 vCPUs (Intel Xeon), summing to 22 s.", "Together these used 45 vCPU-minutes."]}}